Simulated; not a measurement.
{"formula": "Fe2OF2", "space_group": "C2/c", "property": "effective masses", "method": {"name": "r²SCAN+U without spin–orbit coupling or phonons, as the bare bands' conductivity masses, averaged over each edge's carriers at 300 K", "program": "The DFT code and BoltzTraP2 26.3.1"}, "notes": ["A carrier's mass is the harmonic mean over directions.", "The distance to the next band is the least at one k-point, among the states within 0.1 eV of the edge.", "The moments are held in their order, which a real crystal may have lost at 300 K. Another order, even of nearly the same energy, can halve or double a heavy mass.", "Values are capped at 50 mₑ. A heavier mass is only rough, and the interpolation's noise can make it far too light.", "These masses can depend strongly on the U, and with the same U two codes differed by a quarter in one of our tests. Real carriers in such a crystal may hop as small polarons, which are left out.", "Coordinates of k are in the reciprocal axes of the conventional cell.", "The remaining notes are on the crystal's structure and ground state.", "In our tests on five chlorides and bromides, the gap in r²SCAN with a U was up to 1.5 eV too narrow. We have tested no fluoride, whose gap may be several eV too narrow.", "r²SCAN+U can choose the wrong magnetic order, or give one to a crystal that really has none."], "caution": "Some of these results are doubtful; see the notes after them.", "structure": {"cell": {"a": 9.315, "b": 5.336, "c": 14.155, "beta": 91.74}, "sites": [["Fe", "8f", 0.0094, 0.0387, 0.3525], ["Fe", "8f", 0.1372, 0.4549, 0.6881], ["Fe", "8f", 0.1521, 0.4996, 0.4793], ["O", "4e", 0, 0.7841, 0.25], ["O", "8f", 0.0145, 0.3676, 0.0902], ["F", "8f", 0.1758, 0.1987, 0.2557], ["F", "8f", 0.1598, 0.1621, 0.5767], ["F", "8f", 0.1914, 0.1335, 0.9208]], "relaxed_in": "r²SCAN+U (U = 2.5 eV on Fe)", "starting_structure": "a calculated one from the Materials Project"}, "values": {"electron_mass_mₑ": 0.52, "electron_masses_by_direction_mₑ": {"at 16° from [10−1]": 0.49, "along b": 0.53, "at 7° from [101]": 0.56}, "electron_density_of_states_mass_mₑ": 0.52, "effective_density_of_conduction_states_at_300_K_per_cm3": 9.3e+18, "conduction_bottom_at": "Γ", "distance_to_the_next_conduction_band_of_its_spin_eV": 0.57, "hole_mass_mₑ": 25, "hole_masses_by_direction_mₑ": {"along a": 14, "along b": 22, "normal to the ab plane": "over 50"}, "hole_density_of_states_mass_mₑ": 14, "effective_density_of_valence_states_at_300_K_per_cm3": 1.3e+21, "valence_top_at": "zone-boundary point k = (0.5, 0.5, 0)", "distance_to_the_next_valence_band_of_its_spin_eV": 0.0}, "ground_state": {"method": "r²SCAN+U", "program": "dft", "energy_above_hull_meV_per_atom": 43, "magnetic_order": "antiferromagnetic"}, "notes_on_the_results": {"notes": ["Holes, whose edge lies at the zone-boundary point k = (0.5, 0.5, 0): 13.9 mₑ along a, 21.9 along b and 660 normal to the ab plane, with a harmonic mean of 25.1. Their density-of-states mass, with all bands and valleys, is 13.9 mₑ. At the edge's own wavevector, the next band of its spin lies 0.12 eV lower. Among the states within 0.1 eV of the edge, that vertical distance falls to zero.", "The remaining notes are on the crystal's structure and ground state.", "The lowest calculated mixture of competing phases rests on the fitted energy of Fe, with which that metal's compounds are usually off by 0.1 eV for each of its atoms, and seldom by over 0.3. Alloys and other metal-rich compounds of Fe are left out in r²SCAN+U, and one of them might lower the mixture."], "on_the_method": {"known_error": "We have no test on magnets or on bands as narrow as its holes', whose masses depend strongly on the functional and the U, and whose real carriers often hop as small polarons."}}, "run_times": {"this_property": ["r²SCAN+U single point with band energies, 5 runs (30 atoms, 120 k-points, spin-polarised): from 61 s (bands at 98 k-points) to 5.7 min (bands at 320 k-points) on 16 vCPUs, summing to 13 min.", "BoltzTraP2, band interpolation and Boltzmann transport (30 atoms, 16 bands, 520 irreducible k-points): 13 s on 4 vCPUs (AMD EPYC).", "Together these used 3.6 vCPU-hours."]}}